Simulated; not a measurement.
{"formula": "K2Zn(CN)4", "space_group": "Fd-3m", "property": "the elastic constants, and the bulk, shear and Young's moduli", "method": {"name": "small strains, starting from the crystal as relaxed in vdW-DF-cx", "program": "VASP 6.6.1", "run_in": "vdW-DF-cx", "as_run": ["VASP strained the relaxed crystal, in vdW-DF-cx."], "in_general": "The cell is strained slightly along each independent direction, its atoms are relaxed, and the elastic constants are read from the stresses, in the ground state's own method and magnetic order. The moduli are Hill's means for a dense polycrystal at 0 K. They say how a perfect crystal gives at first, and nothing of when it yields or breaks. Our DFT code, VASP or ABINIT gives the forces and stresses, and our own scripts fit the constants to them. Outside our DFT code they also relax the atoms, and they correct VASP's stress for its cutoff."}, "notes": ["VASP strained the relaxed crystal, in vdW-DF-cx."], "values": {"bulk_modulus_in_GPa": 17, "shear_modulus_in_GPa": 4, "Young's_modulus_in_GPa": 11}, "structure": {"origin_choice": 2, "cell": {"a": 12.552}, "sites": [["K", "16c", 0, 0, 0], ["Zn", "8b", 0.375, 0.375, 0.375], ["C", "32e", 0.2833, 0.2833, 0.2833], ["N", "32e", 0.2294, 0.2294, 0.2294]], "relaxed_in": "vdW-DF-cx", "starting_structure": "a calculated one from the Materials Project"}, "notes_on_the_results": {"notes": ["Elastic constants in GPa (atoms relaxed under strains of about 1%): C₁₁ = 24.1, C₁₂ = 13.4, C₄₄ = 3.4.", "A polycrystal, by Hill's mean: bulk modulus 17.0 GPa, shear modulus 4.1 GPa, Young's modulus 11.4 GPa, Poisson's ratio 0.39."]}, "run_times": {"this_calculation": ["The learned potential PET-OMat, finite-difference Hessian to precondition DFT's relaxation, 3 runs (22 atoms): 15 to 17 s each on 4 vCPUs (AMD EPYC), summing to 48 s.", "VASP, vdW-DF-cx relaxation in a fixed cell for the elastic constants, 3 runs (22 atoms, 4×4×4 k-mesh): from 2.5 min (2 steps) to 13 min (5 steps) on 32 vCPUs (AMD EPYC), summing to 25 min.", "Together these used 13 vCPU-hours."]}}